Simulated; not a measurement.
{"material": "bilayer NiS", "family": "van der Waals bilayers", "design": {"layer": "NiS"}, "joint": "bilayer NiS", "method": "Two layers in vacuum, at 0 K, with their atoms and lattice relaxed in r²SCAN+rVV10 (PAW, 500 eV, and 700 eV for the lattice). They are also pressed up to 1.2 Å closer and relaxed again, and the lower minimum is kept. Stiffnesses are those between the layers' centres of mass, with each plane of atoms free to move as a whole, and that for shear is the mean of two directions. The parted layers keep the joint's lattice. Where a crystal has two unlike gaps that alternate, only one is calculated. Band gaps are found on a k-mesh, where any spin–orbit shift is r²SCAN's, and any shift to HSE06 is interpolated from a mesh that may be coarser. Energies and forces have no spin–orbit coupling or dipole correction. No other stacking, magnetic order or charge-density wave is sought.", "check_against_measurements": {"summary": "Against the shear modes of few-layer graphene, hBN and 18 stacks of chalcogenides, measured by Raman scattering or pump and probe, the mean shear stiffness was 38% off in a change between two of them, and it met the check's bar only without Bi₂Te₃ (Zhao et al., 2014), which had been set aside beforehand. It was too low in every case, and by 26 to 62% in the tellurides, among them MnBi₂Te₄ (Bartram et al., 2022), the only magnet or ternary, and one crystal's softer direction was threefold off (Froehlicher et al., 2017). Against breathing modes the normal stiffness was too low in 17 of 20 crystals, and most of its error is from Bi₂Te₃ and MnBi₂Te₄, whose measurements others contradict. The gap was 0.15 Å wider on average than 26 bulk crystals' (Crystallography Open Database), or 0.08 Å without the four whose outermost atoms are pnictogens. The work of separation missed its bar, and at 0.19 J/m² off in a change did no better than predicting none.", "properties": {"shear stiffness": {"bar": "met", "least_change_taken_as_resolved": "40%"}, "normal stiffness": {"bar": "missed, with an error in a change of 76% on all 20 crystals, against a bar of 28%, and 104% for predicting no change", "least_change_taken_as_resolved": "80%"}, "gap between the layers": {"bar": "missed, with an error in a change of 0.33 Å, against a bar of 0.15, and 0.64 for predicting no change", "least_change_taken_as_resolved": "0.35 Å"}}, "failed": {"work of separation": "an error in a change of 0.19 J/m², against a bar of 0.10 and 0.19 for predicting no change"}}, "start": "The layers began as they lie in a library's structure of the crystal, which a learned potential had relaxed. The library doesn't list that structure as measured. Their gap began at 3.03 Å. Once relaxed, they were pressed 1.2 Å closer and relaxed again, which led to the same energy, within 0.002 J/m².", "spins": "The spins began parallel. The cell's moment is 0.00 μB.", "k_mesh": [18, 18], "values": {"normal_stiffness_GPa_per_nm": 109.5, "breathing_mode_per_cm": 47.3, "breathing_mode_share_of_rigid_motion": 1.0, "shear_stiffness_GPa_per_nm": 19.0, "shear_modes_per_cm": [19.7, 19.7], "gap_between_outermost_nuclei_angstrom": 2.807, "nearest_atoms": "S–S", "nearest_distance_angstrom": 3.48, "work_of_separation_J_per_m2": 0.448, "rigid_pull_angstrom_and_J_per_m2": [[-0.363, 0.1111], [-0.183, 0.0232], [-0.003, 0.0], [0.177, 0.0147], [0.357, 0.0491], [0.537, 0.0917], [0.717, 0.1358], [0.897, 0.1776], [1.077, 0.2153]], "one_layer_as_it_lies_in_the_joint": {"method": "r²SCAN+rVV10 without spin–orbit coupling", "band_gap_eV": 0}, "bilayer": {"method": "r²SCAN+rVV10 without spin–orbit coupling", "band_gap_eV": 0}}, "structure_before_relaxing": {"lattice_angstrom": [[3.595, 0.0, 0.0], [-1.7975, 3.1134, 0.0], [0.0, 0.0, 25.92]], "symbols": ["Ni", "Ni", "S", "S", "Ni", "Ni", "S", "S"], "positions_angstrom": [[0.0, 0.0, 10.733], [0.0, 2.076, 9.227], [0.0, 2.076, 11.447], [0.0, 0.0, 8.514], [1.798, 1.038, 16.693], [0.0, 0.0, 15.187], [0.0, 0.0, 17.406], [1.798, 1.038, 14.473]], "layer": [0, 0, 0, 0, 1, 1, 1, 1]}, "structure": {"lattice_angstrom": [[3.5534, 0.0, 0.0], [-1.7767, 3.0773, 0.0], [0.0, 0.0, 25.92]], "symbols": ["Ni", "Ni", "S", "S", "Ni", "Ni", "S", "S"], "positions_angstrom": [[0.0, 0.0, 10.827], [0.0, 2.052, 9.336], [0.0, 2.052, 11.558], [0.0, 0.0, 8.611], [1.777, 1.026, 16.587], [0.0, 0.0, 15.096], [0.0, 0.0, 17.312], [1.777, 1.026, 14.365]], "layer": [0, 0, 0, 0, 1, 1, 1, 1]}, "run_times": ["r²SCAN+rVV10 relaxation of the lattice in the DFT code, 2 runs (8 atoms): 84 to 207 s each on 16 vCPUs (AMD EPYC, Intel Xeon).", "r²SCAN+rVV10 relaxation, 3 runs (4 to 8 atoms): 20 to 54 s each on 16 vCPUs (AMD EPYC, Intel Xeon).", "r²SCAN+rVV10 single points, 19 runs (8 atoms): 42 to 221 s each on 16 vCPUs (AMD EPYC, Intel Xeon).", "r²SCAN+rVV10 band edges, 2 runs (4 to 8 atoms): 20 to 26 s each on 16 vCPUs (AMD EPYC)."]}